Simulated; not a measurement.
{"formula": "LaIn3S6", "space_group": "P2_1/m", "property": "effective masses", "method": {"name": "r²SCAN without spin–orbit coupling or phonons, as the bare bands' conductivity masses, averaged over each edge's carriers at 300 K", "program": "The DFT code and BoltzTraP2 26.3.1", "known_error": "In our tests against HSE06 with spin–orbit coupling, r²SCAN's mean masses were 8% off for the electrons of 12 semiconductors and 13% off for the holes of nine, which were mostly too light."}, "notes": ["A carrier's mass is the harmonic mean over directions.", "The distance to the next band is the least at one k-point, among the states within 0.1 eV of the edge.", "Coordinates of k are in the reciprocal axes of the conventional cell.", "The remaining notes are on the crystal's structure and ground state.", "The gap in r²SCAN is typically 20 to 30% too narrow, by our tests."], "structure": {"cell": {"a": 11.044, "b": 3.921, "c": 11.359, "beta": 113.07}, "sites": [["La", "2e", 0.2094, 0.25, 0.0591], ["In", "2e", 0.3331, 0.25, 0.4487], ["In", "2e", 0.6015, 0.25, 0.1705], ["In", "2e", 0.9814, 0.25, 0.7028], ["S", "2e", 0.1028, 0.25, 0.4513], ["S", "2e", 0.2389, 0.25, 0.7923], ["S", "2e", 0.5585, 0.25, 0.3928], ["S", "2e", 0.5801, 0.25, 0.9246], ["S", "2e", 0.7555, 0.25, 0.7307], ["S", "2e", 0.9634, 0.25, 0.1074]], "relaxed_in": "r²SCAN", "starting_structure": "a calculated one from the Alexandria database"}, "values": {"electron_mass_mₑ": 0.25, "electron_masses_by_direction_mₑ": {"at 4° from [10−1]": 0.21, "along b": 0.22, "at 2° from [101]": 0.39}, "electron_density_of_states_mass_mₑ": 0.24, "effective_density_of_conduction_states_at_300_K_per_cm3": 3e+18, "conduction_bottom_at": "Γ", "distance_to_the_next_conduction_band_eV": 0.32, "hole_mass_mₑ": 1.4, "hole_masses_by_direction_mₑ": {"along c": 0.75, "along b": 1.7, "normal to the bc plane": 6.8}, "hole_density_of_states_mass_mₑ": 3.2, "effective_density_of_valence_states_at_300_K_per_cm3": 1.4e+20, "valence_top_at": "near k = (0.5, 0.15, 0)", "distance_to_the_next_valence_band_eV": 0.32}, "ground_state": {"method": "r²SCAN", "program": "dft", "energy_above_hull_meV_per_atom": 31, "magnetic_order": "none"}, "run_times": {"this_property": ["r²SCAN single point with band energies, 6 runs (20 atoms, 24 k-points): from 12 s (bands at 39 k-points) to 44 s (bands at 320 k-points) on 16 vCPUs (AMD EPYC), summing to 3.0 min.", "r²SCAN single point with band energies (20 atoms, 24 k-points, bands at 1 k-point): 12 s on 4 vCPUs (AMD EPYC).", "BoltzTraP2, band interpolation and Boltzmann transport (20 atoms, 5 bands, 621 irreducible k-points): 17 s on 4 vCPUs (Intel Xeon).", "Together these used 50 vCPU-minutes."]}}